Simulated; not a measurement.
{"formula": "Al2Se3", "space_group": "Cc", "property": "surface energy and band edges", "of": {"face": "(1 0 0)", "terminations": ["half a plane of Se, with Se at 1.63 Å and Al at 2.07 Å beneath it as cut", "half a plane of Se, with Al at 1.39 Å beneath it as cut"]}, "method": {"name": "r²SCAN on a slab", "program": "dft"}, "notes": ["The cut leaves half of one plane on each side, and a face that ends in a whole plane can have very different values.", "The cut breaks 6.0 Al–Se (2.43 to 2.45 Å) bonds per nm², for the two new faces together.", "The slab's two sides differ, so its energy and stress are their means, and any pair of numbers is in the order of the terminations.", "The slab is bare and stoichiometric. A learned potential (PET-OMat) chose its cut.", "The remaining notes are on the crystal's structure and ground state.", "The gap in r²SCAN is typically 20 to 30% too narrow, by our tests."], "caution": "Some of these results are doubtful; see the notes after them.", "structure": {"cell": {"a": 11.824, "b": 6.78, "c": 7.392, "beta": 121.09}, "sites": [["Al", "4a", 0, 0.0657, 0], ["Al", "4a", 0.1589, 0.4035, 0.4879], ["Se", "4a", 0.0292, 0.4139, 0.1035], ["Se", "4a", 0.2021, 0.0889, 0.6288], ["Se", "4a", 0.3628, 0.4112, 0.1152]], "relaxed_in": "r²SCAN", "starting_structure": "a measured one from the Crystallography Open Database", "slab": {"atoms": 80, "thickness_A": 20.3, "surface_cell": {"a": 7.39, "b": 13.56, "gamma": 90.0}}}, "values": {"mean_surface_energy_J_per_m2": null, "ionisation_energy_eV": null, "electron_affinity_eV": null}, "ground_state": {"method": "r²SCAN", "program": "dft", "energy_above_hull_meV_per_atom": 0, "magnetic_order": "none"}, "notes_on_the_results": {"notes": ["As cut, the slab has an electric field inside, from a polar cut or from charge that passes between its sides, and it wasn't relaxed. Another termination of this face needn't have one. Such a field tilts a slab's levels, and makes its energy depend on its thickness. So its figures are unreliable, and none is given as a value."], "on_the_method": {"known_error": "None applies, since it gives no value."}}, "run_times": {"this_property": ["The learned potential PET-OMat, first guess at the structure, which DFT may not use (10 atoms): 10 s on 4 vCPUs (AMD EPYC).", "The learned potential PET-OMat, screening and relaxations of candidate slabs, 4 runs (at most 128 atoms): from 67 s (1 face) to 6.0 min (14 faces) on 16 vCPUs, summing to 11 min.", "r²SCAN single point, 19 runs: from 10 s (20 atoms, 32 k-points) to 3.2 min (80 atoms, 32 k-points, cell with vacuum) on 16 vCPUs (AMD EPYC), summing to 21 min.", "r²SCAN single point, 5 runs: from 12 s (10 atoms, 45 k-points) to 53 s (40 atoms, 4 k-points, cell with vacuum) on 4 vCPUs (AMD EPYC), summing to 2.6 min.", "r²SCAN relaxation in a fixed cell, 7 runs (cell with vacuum): from 37 s (40 atoms, 6 k-points, 5 steps) to 2.5 min (120 atoms, 4 k-points, 7 steps) on 16 vCPUs (AMD EPYC), summing to 10 min.", "r²SCAN single point with band energies, 3 runs (cell with vacuum): from 1.9 min (60 atoms, 6 k-points, bands at 17 k-points) to 5.3 min (120 atoms, 4 k-points, bands at 14 k-points) on 16 vCPUs (AMD EPYC), summing to 9.6 min.", "r²SCAN single point with band energies, 2 runs (10 atoms, bands at 1 k-point): 9 s (36 k-points) and 9 s (3×3×3 k-mesh) on 4 vCPUs (AMD EPYC).", "HSE06 single point with band energies (10 atoms, 36 k-points, bands at 5 k-points): 34 s on 16 vCPUs (AMD EPYC).", "HSE06 single point, 2 runs (cell with vacuum): 6.2 min (40 atoms, 4 k-points) and 8.4 min (30 atoms, 9 k-points) on 16 vCPUs (AMD EPYC).", "HSE06 single point (80 atoms, 2 k-points, cell with vacuum): 37 min on 32 vCPUs (Intel Xeon).", "Together these used 38 vCPU-hours.", "These runs were for 5 cuts of its faces together."]}}